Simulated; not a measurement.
{"formula": "Ca3Bi2Te6", "space_group": "R-3m", "property": "orbital make-up of the electronic states", "method": {"name": "r²SCAN+rVV10, with Löwdin's projections of the states", "program": "our DFT code", "known_error": "In our tests on 61 crystals, our DFT code and VASP agreed within 0.05 eV on a centre and 1 point on a share nine times in ten, but another choice of orbitals often changes a share by 10 to 60% of itself, and typically moves a centre by 0.1 eV, or by 0.3 for an early metal's d and 0.7 for a metal's p."}, "notes": ["Our DFT code projects the states on free atoms' orbitals, made orthogonal by Löwdin's method, and our own script averages over energy, so counts and shares are approximate.", "A shell's centre is the mean energy of the middle 80% of its filled states, over all its element's atoms, and its marks are the means around their 10% and 90% points. Its count includes its share of the bonds, so a formally empty shell has one too.", "Energies are from the valence-band top, and states are counted down to −17 eV. A shell may have gaps between its marks, so its centre is a mean and needn't be a level. Weight in a distant band can pull a mark far out, and the centre too.", "The shares of the highest filled and the lowest empty state are means over any states that are degenerate with them. Those within 0.3 eV can differ, since a flatter band nearby can outweigh that state.", "The rest of the states lies in shells that aren't named, such as most elements' outer s, or in no orbital, as between the atoms. Most metals' empty p shells aren't projected on, so their neighbours' counts and shares take in part of that weight.", "The empty d shell of Ca is projected on for the shares, and not for the counts.", "The d shell of Ca is wide enough to take in part of the neighbours' states, so its weight in the filled states can be too high.", "These states are calculated without spin–orbit coupling, which would split Bi 6p and Te 5p, and could mix or swap the make-up of the band edges.", "The remaining notes are on the crystal's structure and ground state.", "The ground state's two gaps alone don't show whether spin–orbit coupling has inverted the bands.", "Without spin–orbit coupling, the gap in r²SCAN+rVV10 of a compound of Pb, Bi or Po can be far wider than the real one, as it is in PbTe and Bi₂Te₃.", "With spin–orbit coupling a gap in r²SCAN+rVV10 is usually too narrow, unless the bands are inverted, so it needn't be nearer the real one than the gap without."], "structure": {"cell": {"a": 4.446, "c": 64.549}, "sites": [["Ca", "3a", 0, 0, 0], ["Ca", "6c", 0, 0, 0.2762], ["Bi", "6c", 0, 0, 0.4509], ["Te", "6c", 0, 0, 0.0858], ["Te", "6c", 0, 0, 0.1899], ["Te", "6c", 0, 0, 0.3619]], "relaxed_in": "r²SCAN+rVV10", "starting_structure": "a calculated one, made by putting other elements into a structure from the Materials Project or the Crystallography Open Database and relaxing it with the learned potential PET-OMat"}, "values": {"filled_shells": {"Bi 6s": {"electrons_per_atom": 2.0, "centre_eV": -10.79, "lower_mark_eV": -12.7, "upper_mark_eV": -4.7}, "Bi 6p": {"electrons_per_atom": 2.5, "centre_eV": null, "lower_mark_eV": null, "upper_mark_eV": -1.8}, "Te 5s": {"electrons_per_atom": 1.9, "centre_eV": -10.61, "lower_mark_eV": -11.8, "upper_mark_eV": -8.7}, "Te 5p": {"electrons_per_atom": 4.9, "centre_eV": -2.13, "lower_mark_eV": -3.8, "upper_mark_eV": -0.9}}, "shares_within_0.3_eV_of_the_valence_band_top_percent": {"Te 5p": 80, "Bi 6s": 8, "Bi 6p": 6, "Te 5s": 2, "Ca 3d": 2, "the rest": 2}, "shares_within_0.3_eV_of_the_conduction_band_bottom_percent": {"Bi 6p": 63, "Te 5p": 18, "Te 5s": 10, "Ca 3d": 4, "the rest": 4}, "shares_of_the_highest_filled_state_percent": {"Te 5p": 81, "Bi 6s": 8, "Bi 6p": 5, "Te 5s": 3, "the rest": 3}, "shares_of_the_lowest_empty_state_percent": {"Bi 6p": 63, "Te 5s": 18, "Te 5p": 10, "Ca 3d": 1, "the rest": 8}}, "ground_state": {"method": "r²SCAN+rVV10", "program": "our DFT code", "energy_above_hull_meV_per_atom": 15, "magnetic_order": "none"}, "notes_on_the_results": {"notes": ["Part of Bi 6p lies far down, among the s bands, which pull its lower mark down to −8.8 eV, and can pull its centre too, which comes out at −3.56 eV, so neither is given as a value."]}, "run_times": {"this_property": ["Our DFT code, r²SCAN+rVV10 single point with density of states, 2 runs (11 atoms, 7×7×7 k-mesh, 15×15×15 k-mesh for the density of states): 56 to 73 s each on 16 vCPUs (AMD EPYC).", "Of these, the runs added for the analysis of the shells (methods run: r²SCAN+rVV10) used 15 vCPU-minutes.", "Of these, the runs added for the analysis of the band edges (methods run: r²SCAN+rVV10) used 19 vCPU-minutes.", "A calculation may also rest on runs that weren't added for it."]}}